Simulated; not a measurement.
{"formula": "Sr2MgTe3", "space_group": "Pnma", "property": "band gap", "method": {"name": "HSE06, without phonons or spin–orbit coupling, but for the values that name the coupling", "program": "dft", "known_error": "In our tests on 150 semiconductors to which it gave 1 to 4 eV, HSE06 missed the measured gap by 0.3 eV on average, and was up to about 1 eV too narrow in ionic ones."}, "notes": ["The change that spin–orbit coupling makes to the gap is from HSE06 made self-consistent with it.", "HSE06's band edges weren't searched for again with the coupling, so its gap with that may really be narrower.", "In our tests on 16 gaps under 4 eV, HSE06 with the coupling was 0.2 eV narrower than measured on average, and it can be 1 eV narrower in an ionic crystal."], "caution": "The crystal's structure or ground state is in some doubt; see the notes after the results.", "values": {"band_gap_eV": 2.43, "gap_type": "direct", "valence_top_at": "Γ", "conduction_bottom_at": "Γ", "least_direct_gap_eV": 2.43, "band_gap_with_spin_orbit_eV": 2.2, "least_direct_gap_with_spin_orbit_eV": 2.2}, "structure": {"cell": {"a": 9.527, "b": 4.583, "c": 18.557}, "sites": [["Sr", "4c", 0.0719, 0.25, 0.2148], ["Sr", "4c", 0.2389, 0.25, 0.9616], ["Mg", "4c", 0.1239, 0.25, 0.6344], ["Te", "4c", 0.0213, 0.25, 0.4042], ["Te", "4c", 0.1923, 0.25, 0.7785], ["Te", "4c", 0.3849, 0.25, 0.5725]], "relaxed_in": "r²SCAN+rVV10", "starting_structure": "a calculated one from the Alexandria database"}, "ground_state": {"method": "r²SCAN+rVV10", "program": "dft", "energy_above_hull_meV_per_atom": 59, "band_gap_eV": 2.08, "band_gap_with_spin_orbit_eV": 1.88, "magnetic_order": "none"}, "notes_on_the_results": {"notes": ["The remaining notes are on the crystal's structure and ground state.", "The ground state's band edges weren't searched for again with spin–orbit coupling, so its gap with that may be too wide."]}, "run_times": {"this_property": ["HSE06 single point with band energies (24 atoms, 10 k-points, bands at 5 k-points): 54 s on 32 vCPUs (Intel Xeon).", "HSE06 single point (24 atoms, 6 k-points): 28 s on 32 vCPUs (Intel Xeon).", "HSE06+SOC single point (24 atoms, 6 k-points): 2.5 min on 32 vCPUs (Intel Xeon).", "Together these used 2.1 vCPU-hours."]}}